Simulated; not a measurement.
{"formula": "C2H5K2NO5S2", "space_group": "P2_1/c", "property": "refractive index and optical absorption", "method": {"name": "r²SCAN+rVV10 by independent particles, moved to HSE06's gap, without excitons, local fields, phonons or spin–orbit coupling", "program": "dft", "known_error": "In our tests on 54 crystals with direct gaps over 1.2 eV, it missed the refractive index measured below the gap by 3% on average, while Abbe numbers were about a quarter too high, and absorption near the edge was often only half the measured."}, "notes": ["Local fields, which are strong in a molecule or a molecular ion, would lower the index most along its bonds, and can halve the birefringence, though they hardly changed a carbonate's.", "The remaining notes are on the crystal's structure and ground state.", "The gap in r²SCAN+rVV10 is typically 20 to 30% too narrow, by our tests."], "caution": "The crystal's structure or ground state is in some doubt; see the notes after the results.", "structure": {"cell": {"a": 5.63, "b": 19.785, "c": 7.506, "beta": 95.86}, "sites": [["K", "4e", 0.0884, 0.0537, 0.2462], ["K", "4e", 0.1239, 0.2379, 0.4958], ["C", "4e", 0.235, 0.1062, 0.8446], ["C", "4e", 0.4961, 0.0864, 0.8746], ["O", "4e", 0.0865, 0.0641, 0.8931], ["O", "4e", 0.1839, 0.1622, 0.7736], ["O", "4e", 0.1832, 0.6712, 0.279], ["O", "4e", 0.381, 0.1711, 0.2118], ["O", "4e", 0.3755, 0.7117, 0.0239], ["N", "4e", 0.346, 0.6429, 0.666], ["H", "4e", 0.1716, 0.6252, 0.6537], ["H", "4e", 0.3606, 0.6828, 0.58], ["H", "4e", 0.3854, 0.6603, 0.7951], ["H", "4e", 0.4571, 0.5707, 0.487], ["H", "4e", 0.4751, 0.5445, 0.7154], ["S", "4e", 0.3838, 0.5682, 0.0713], ["S", "4e", 0.3907, 0.6627, 0.1749]], "relaxed_in": "r²SCAN+rVV10", "starting_structure": "a measured one from the Crystallography Open Database"}, "values": {"refractive_index_at_long_wavelengths": 1.66, "electronic_permittivity": 2.75, "refractive_index_at_589_nm": 1.68, "refractive_index_at_589_nm_by_polarisation": {"at 43° from c": 1.63, "at 37° from a": 1.65, "along b": 1.75}, "birefringence_at_long_wavelengths": 0.109, "birefringence_at_589_nm": 0.12, "abbe_number": 45, "onset_of_direct_absorption_at_1_per_μm_eV": 5.73, "onset_above_band_gap_eV": 0.14, "onset_of_direct_absorption_at_10_per_μm_eV": 5.9, "direct_absorption_at_589_nm_per_μm": 0, "efficiency_of_an_ideal_solar_cell_0.5_μm_thick_by_direct_absorption_percent": 0.0}, "ground_state": {"method": "r²SCAN+rVV10", "program": "dft", "energy_above_hull_meV_per_atom": 79, "magnetic_order": "none"}, "notes_on_the_results": {"notes": ["Every transition is moved up by 0.94 eV, which makes the least direct gap 5.64 eV, as in HSE06. The band gap in HSE06 is 5.59 eV, and without phonons nothing is absorbed between the two.", "The transition across r²SCAN+rVV10's least direct gap, at Γ, is forbidden or nearly so: its Kane energy 2|p|²/m is under 0.01 eV. The first transition at that point whose mean Kane energy is 1 eV or more lies 0.96 eV higher.", "The polarisations' onsets lie close together: their spread, from where one reaches 1 per μm to where all do, is 0.03 eV.", "Up to 13 eV, the mean ε₂, smoothed by 0.1 eV, has 6 peaks, of which the lowest in energy and the most prominent are 1.0 at 6.1 eV, 4.4 at 7.5 eV, 2.8 at 10.1 eV and 2.5 at 11.7 eV.", "The onsets share the error of HSE06's gap. In our tests on crystals other than halides to which it gave 4 to 6 eV, HSE06 missed 14 measured band gaps by 0.4 eV on average, nearly always too narrow, and 28 edges of absorption by as much, either way.", "The remaining notes are on the crystal's structure and ground state.", "Its volume ends 6% smaller than in the measured structure from which it began."]}, "run_times": {"this_property": ["HSE06 single point with band energies (68 atoms, 10 k-points, bands at 6 k-points): 43 s on 32 vCPUs (AMD EPYC).", "r²SCAN+rVV10 single point with independent-particle optics (68 atoms, 20 k-points, 342 bands, k·p interpolation between the k-points): 69 s on 16 vCPUs (AMD EPYC).", "r²SCAN+rVV10 single point with independent-particle optics (68 atoms, 20 k-points, 1 k-point for the optics, 120 empty bands): 41 s on 16 vCPUs (AMD EPYC).", "Together these used 52 vCPU-minutes."]}}